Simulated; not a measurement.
{"material": "amorphous W₅₁Hf₃₉Ni₁₀", "nominal_atomic_percent": {"Hf": 39.0, "Ni": 10.0, "W": 51.0}, "how_its_cells_were_made": "The learned potential PET-MAD-S 1.6 cooled 6 melts of about 100 atoms (starting temperature 2700 to 3200 K) at 21 to 25 K/ps, with its pressure corrected to DFT's, to 45% of their starting temperature, and then to 300 K in a few ps. VASP, in r²SCAN at one k-point, without spin, then relaxed each glass's atoms and volume at 0 K. So fast a quench leaves more disorder than a real glass has, and the composition may really crystallise or unmix.", "cell": "Number 3 of 6. One cell's values scatter about the glass's.", "atoms_in_the_cell": {"Hf": 39, "Ni": 10, "W": 51}, "structure": {"method": "A learned potential's quench, relaxed in r²SCAN by VASP.", "cubic_cell_side_angstrom": 12.135, "positions_angstrom": {"Hf": [[2.02, 5.73, 2.27], [1.79, 8.49, 3.57], [10.04, 5.12, 1.82], [11.6, 11.89, 1.19], [0.22, 2.24, 11.78], [11.36, 6.59, 4.09], [1.5, 9.61, 10.68], [4.63, 7.44, 3.07], [2.6, 2.55, 3.73], [8.01, 1.2, 2.63], [4.69, 1.69, 11.17], [7.1, 6.39, 1.18], [6.32, 11.04, 6.67], [1.74, 3.58, 6.66], [8.26, 1.1, 5.45], [11.57, 12.02, 10.17], [2.03, 3.62, 9.9], [8.78, 8.02, 9.32], [10.81, 7.35, 7.18], [8.41, 6.03, 6.34], [10.6, 9.51, 11.7], [5.08, 4.44, 2.92], [3.39, 5.79, 7.88], [1.22, 11.58, 3.84], [12.12, 7.3, 0.89], [2.47, 0.43, 9.87], [3.52, 0.64, 6.32], [10.19, 12.12, 7.43], [5.09, 1.52, 1.96], [9.41, 1.96, 10.1], [9.74, 3.47, 4.22], [9.29, 5.07, 9.07], [11.79, 1.81, 5.73], [3.74, 9.91, 8.19], [2.43, 0.28, 0.93], [11.55, 9.72, 5.59], [6.3, 9.61, 9.61], [3.08, 3.49, 0.69], [1.05, 11.15, 7.67]], "Ni": [[2.05, 9.64, 5.99], [7.71, 3.77, 2.13], [3.65, 0.19, 3.63], [7.37, 1.9, 0.24], [7.79, 0.71, 8.29], [0.39, 4.18, 4.3], [1.16, 1.5, 8.04], [5.6, 1.57, 4.49], [1.27, 9.99, 1.36], [0.35, 4.22, 1.26]], "W": [[5.9, 3.96, 0.16], [1.97, 6.34, 10.91], [3.83, 7.9, 6.01], [4.33, 6.07, 0.38], [6.64, 6.53, 10.57], [11.58, 7.32, 10.11], [8.95, 3.09, 7.16], [11.25, 4.67, 11.17], [8.7, 9.37, 7.02], [10.01, 2.4, 1.08], [8.71, 10.7, 4.78], [4.61, 4.78, 10.15], [8.52, 4.19, 11.72], [1.4, 8.13, 8.29], [2.8, 8.15, 0.68], [3.01, 5.52, 4.81], [6.24, 11.38, 3.74], [1.15, 6.77, 6.1], [11.13, 9.67, 8.73], [9.48, 6.75, 11.65], [11.31, 9.57, 2.84], [9.44, 7.88, 1.96], [4.09, 2.74, 8.38], [6.16, 2.0, 7.07], [9.14, 12.1, 0.03], [8.95, 10.89, 9.64], [6.35, 11.27, 0.92], [6.85, 2.95, 9.7], [10.55, 0.36, 3.77], [5.13, 0.19, 8.87], [11.52, 3.01, 8.7], [7.88, 9.14, 11.98], [4.0, 7.8, 10.12], [6.87, 9.01, 2.7], [7.08, 3.69, 5.01], [5.41, 8.56, 0.26], [12.08, 2.19, 2.67], [3.99, 10.24, 2.04], [11.08, 4.62, 6.47], [8.93, 10.53, 2.08], [6.01, 7.23, 8.13], [4.45, 3.55, 5.79], [4.14, 10.07, 4.68], [5.59, 5.95, 5.55], [7.0, 0.09, 10.66], [4.21, 10.76, 11.34], [7.67, 6.12, 3.75], [9.13, 8.28, 4.56], [0.39, 5.46, 8.54], [6.3, 4.64, 7.78], [6.54, 8.42, 5.37]]}}, "density": {"method": "The volume that VASP's r²SCAN gave after the learned potential's quench.", "known_error": "Against 31 measured amorphous metals it was 3% high on average, and its root-mean-square error in a change was 9%.", "g_per_cm3": 15.7}, "resistivity": {"method": "Calculated by the Kubo–Greenwood formula, in r²SCAN without spin, by our plane-wave PAW DFT code, at 500 eV on a shifted 3×3×3 mesh. The formula's delta function is broadened to a half-width of 0.1 eV at 1/e of its height. The conductivity is averaged over the axes. The structure is VASP's relaxed one, with no thermal motion, so the temperature enters only by the Fermi function. Spin–orbit coupling, localisation beyond the cell, and a real sample's impurities, voids and surfaces are left out.", "known_error": "It narrowly missed our bar on 93 measured amorphous metals with under 40% of Mn, Fe and Co. It was about 10% low on average, and the root-mean-square error of the logarithm was 26% (32% among films), against 53% for one constant. By a split made afterwards, the 71 that are based on transition metals give 21% against 28%, with 83% of clearly different pairs in the right order, where our bar is 85%. All ten that measure over 300 µΩ cm came out at 0.4 to 0.7 of that. Only one of the 93 held nitrogen, and none was a boride or phosphide of an early transition metal.", "cautions": ["Some of these results are doubtful; see the notes after them."], "at_300_k_microohm_cm": 162.0, "at_other_broadenings_microohm_cm": {"0.05 eV": 158.0, "0.2 eV": 158.0, "0.4 eV": 151.0}, "notes_on_the_results": {"cautions": ["In this cell, Bragg reflections are stronger than in most of our glasses, and such partial order can lower the resistivity.", "Among the checked alloys that were calculated at 100 to 200 µΩ cm, one constant did as well as this method (22%), so a small difference from another such alloy may not be real."]}}, "density_of_states": {"method": "Our sums over the same levels, in r²SCAN without spin, by our plane-wave PAW DFT code, each broadened by exp(−x²/s²) with s = 0.15 eV, and counting both spins.", "known_error": "It wasn't checked against measurements. A measured Sommerfeld coefficient is larger than the bare one, by the electrons' coupling to vibrations and spins.", "at_the_fermi_level_per_ev_and_atom": 0.82}, "run_times": ["r²SCAN ground state and Kubo–Greenwood sums in our DFT code (100 atoms): 534 s on 16 vCPUs (AMD EPYC)."]}